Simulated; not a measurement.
{"formula": "C11H13BrN2O", "space_group": "P2_1", "property": "orbital make-up of the electronic states", "method": {"name": "r²SCAN+rVV10, with Löwdin's projections of the states", "program": "our DFT code", "known_error": "In our tests on 61 crystals, our DFT code and VASP agreed within 0.05 eV on a centre and 1 point on a share nine times in ten, but another choice of orbitals often changes a share by 10 to 60% of itself, and typically moves a centre by 0.1 eV, or by 0.3 for an early metal's d and 0.7 for a metal's p."}, "notes": ["Our DFT code projects the states on free atoms' orbitals, made orthogonal by Löwdin's method, and our own script averages over energy, so counts and shares are approximate.", "A shell's centre is the mean energy of the middle 80% of its filled states, over all its element's atoms, and its marks are the means around their 10% and 90% points. Its count includes its share of the bonds, so a formally empty shell has one too.", "What a shell has below the lowest energy that is counted, as in the 2s bands of N, O and F, is left out, so its count can be short.", "Energies are from the valence-band top, and states are counted down to −12 eV. A shell may have gaps between its marks, so its centre is a mean and needn't be a level. Weight in a distant band can pull a mark far out, and the centre too.", "The shares of the highest filled and the lowest empty state are means over any states that are degenerate with them. Those within 0.3 eV can differ, since a flatter band nearby can outweigh that state.", "The rest of the states lies in shells that aren't named, such as most elements' outer s, or in no orbital, as between the atoms.", "These states are calculated without spin–orbit coupling, which would split Br 4p.", "The remaining notes are on the crystal's structure and ground state.", "In a crystal of molecules, the gap in r²SCAN+rVV10 was typically 35 to 45% narrower than by G₀W₀ in our tests."], "structure": {"cell": {"a": 7.212, "b": 8.114, "c": 9.161, "beta": 91.28}, "sites": [["C", "2a", 0.0128, 0, 0.1292], ["C", "2a", 0.0775, 0.8346, 0.4357], ["C", "2a", 0.1039, 0.3828, 0.6365], ["C", "2a", 0.1114, 0.8766, 0.5817], ["C", "2a", 0.1416, 0.514, 0.989], ["C", "2a", 0.214, 0.7494, 0.3613], ["C", "2a", 0.2676, 0.4321, 0.8748], ["C", "2a", 0.2771, 0.8348, 0.6525], ["C", "2a", 0.382, 0.7079, 0.4295], ["C", "2a", 0.3987, 0.2998, 0.9291], ["C", "2a", 0.4113, 0.7522, 0.5742], ["H", "2a", 0.0246, 0.1148, 0.1927], ["H", "2a", 0.0061, 0.9438, 0.6405], ["H", "2a", 0.1505, 0.9584, 0.0991], ["H", "2a", 0.1197, 0.4343, 0.0831], ["H", "2a", 0.142, 0.507, 0.5986], ["H", "2a", 0.1831, 0.637, 0.0235], ["H", "2a", 0.1903, 0.7162, 0.248], ["H", "2a", 0.2136, 0.2995, 0.6002], ["H", "2a", 0.2055, 0.1376, 0.8693], ["H", "2a", 0.3032, 0.8637, 0.7665], ["H", "2a", 0.3471, 0.5252, 0.8158], ["H", "2a", 0.4007, 0.0452, 0.9561], ["H", "2a", 0.4868, 0.6411, 0.3706], ["O", "2a", 0.4498, 0.836, 0.0127], ["N", "2a", 0.0998, 0.3753, 0.7945], ["N", "2a", 0.3359, 0.1467, 0.9119], ["Br", "2a", 0.3615, 0.1949, 0.3294]], "relaxed_in": "r²SCAN+rVV10", "starting_structure": "a measured one from the Crystallography Open Database"}, "values": {"filled_shells": {"C 2p": {"electrons_per_atom": 2.8, "centre_eV": -4.84, "lower_mark_eV": -9.1, "upper_mark_eV": -1.4}, "H 1s": {"electrons_per_atom": 0.7, "centre_eV": -5.8, "lower_mark_eV": -9.9, "upper_mark_eV": -2.3}, "O 2p": {"electrons_per_atom": 4.7, "centre_eV": -2.98, "lower_mark_eV": -6.5, "upper_mark_eV": -0.7}, "N 2p": {"electrons_per_atom": 3.8, "centre_eV": -4.53, "lower_mark_eV": -9.2, "upper_mark_eV": -0.2}, "Br 4p": {"electrons_per_atom": 5.0, "centre_eV": -2.33, "lower_mark_eV": -5.5, "upper_mark_eV": -0.8}}, "shares_within_0.3_eV_of_the_valence_band_top_percent": {"N 2p": 48, "C 2p": 18, "H 1s": 16, "O 2p": 8, "Br 4p": 3, "the rest": 7}, "shares_within_0.3_eV_of_the_conduction_band_bottom_percent": {"C 2p": 85, "H 1s": 3, "Br 4p": 2, "N 2p": 1, "O 2p": 1, "the rest": 9}, "shares_of_the_highest_filled_state_percent": {"N 2p": 39, "C 2p": 27, "H 1s": 14, "O 2p": 9, "Br 4p": 5, "the rest": 6}, "shares_of_the_lowest_empty_state_percent": {"C 2p": 86, "H 1s": 3, "Br 4p": 1, "N 2p": 1, "the rest": 9}}, "ground_state": {"method": "r²SCAN+rVV10", "program": "our DFT code", "energy_above_hull_meV_per_atom": 234, "magnetic_order": "none"}, "run_times": {"this_property": ["Our DFT code, r²SCAN+rVV10 single point with density of states (56 atoms, 36 k-points, 336-point k-mesh for the density of states): 2.6 min on 16 vCPUs (AMD EPYC)."]}}